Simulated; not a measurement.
{"formula": "La16Ni8O33", "space_group": "I-4", "property": "magnetic ground state among collinear orders", "method": {"name": "r²SCAN", "program": "dft", "known_error": "On oxides and halides that come out as metals without a U in our tests, it told rightly whether a magnet has a net moment or is an antiferromagnet in 25 of 44, and gave moments to 32 of 38 that have no magnetic order. Its competing phases and elements may have used any of our builds. Put on one zero, their energies agreed within 0.13 meV per atom in nine of ten, but about one magnetic run in fifty ended in another state."}, "notes": ["The moments are spins alone, and a site's is that within a sphere whose radius is about 0.4 of its atom's shortest bond.", "A label such as Ni1 counts that element's sites, in the structure's order.", "Without a U, r²SCAN can turn an insulating oxide or halide with moments into a metal.", "r²SCAN can give a metal moments that are too large, or that the real one lacks, and can choose the wrong order."], "caution": "Some of these results are doubtful; see the notes after them.", "values": {"magnetic_order": "ferrimagnetic", "kind_of_order_is_decided_in_this_method": false, "net_moment_μB_per_formula_unit": 0.0, "site_moments_μB": {"Ni1": [1.53, -1.53, 1.41, -1.41], "Ni2": [1.39, -1.39, 1.25, -1.25], "O6": [0.06, -0.06], "O7": [0.08, -0.08], "O8": [0.07, -0.07], "O9": [0.06, -0.06]}, "list_of_orders": [{"order": "the ground state's order (spins opposed in all of the Ni1–Ni1 pairs at 3.82 Å, none of the Ni2–Ni2 pairs at 3.87 Å, half of the Ni1–Ni2 pairs at 3.87 Å, half at 3.89 Å, all of the Ni2–Ni2 pairs at 6.80 Å and half of the Ni1–Ni2 pairs at 6.83 Å)", "energy_meV_per_magnetic_atom": -12.2}, {"order": "spins opposed in all of the Ni1–Ni1 pairs at 3.82 Å, none of the Ni2–Ni2 pairs at 3.87 Å, half of the Ni1–Ni2 pairs at 3.87 Å, half at 3.89 Å, none of the Ni2–Ni2 pairs at 6.80 Å and half of the Ni1–Ni2 pairs at 6.83 Å", "energy_meV_per_magnetic_atom": -12.2}, {"order": "spins opposed in half of the Ni1–Ni1 pairs at 3.82 Å, half of the Ni2–Ni2 pairs at 3.87 Å, half of the Ni1–Ni2 pairs at 3.87 Å, half at 3.89 Å, half of the Ni2–Ni2 pairs at 6.80 Å and 3/4 of the Ni1–Ni2 pairs at 6.83 Å", "energy_meV_per_magnetic_atom": -8.8}, {"order": "parallel spins", "energy_meV_per_magnetic_atom": 0}, {"order": "spins opposed in all of the Ni1–Ni1 pairs at 3.82 Å, all of the Ni2–Ni2 pairs at 3.87 Å, all of the Ni1–Ni2 pairs at 3.87 Å, all at 3.89 Å, half of the Ni2–Ni2 pairs at 6.80 Å and half of the Ni1–Ni2 pairs at 6.83 Å", "energy_meV_per_magnetic_atom": 42}]}, "structure": {"cell": {"a": 7.75, "c": 25.203}, "sites": [["La", "8g", 0.0018, 0.2559, 0.4443], ["La", "8g", 0.0073, 0.2447, 0.306], ["La", "8g", 0.0044, 0.2491, 0.8069], ["La", "8g", 0.01, 0.7551, 0.9466], ["Ni", "8g", 0.0005, 0.7471, 0.1258], ["Ni", "8g", 0.0011, 0.2509, 0.6237], ["O", "2a", 0, 0, 0], ["O", "4e", 0, 0, 0.1204], ["O", "4e", 0, 0, 0.3723], ["O", "4f", 0, 0.5, 0.1374], ["O", "4f", 0, 0.5, 0.6267], ["O", "8g", 0.0143, 0.3068, 0.0417], ["O", "8g", 0.025, 0.2476, 0.5384], ["O", "8g", 0.0237, 0.748, 0.7131], ["O", "8g", 0.0223, 0.7661, 0.2134], ["O", "8g", 0.2461, 0.2539, 0.8801], ["O", "8g", 0.2526, 0.2501, 0.1309]], "relaxed_in": "r²SCAN", "starting_structure": "a calculated one from the Materials Project"}, "ground_state": {"method": "r²SCAN", "program": "dft", "energy_above_hull_meV_per_atom": 10}, "notes_on_the_results": {"notes": ["Another order lies about as low in the rougher runs, and the net moment is small, so the kind of order isn't decided.", "By their coarse meshes of k-points, the list's energies can be several meV off.", "In r²SCAN+U the crystal comes out ferromagnetic instead.", "Its opposed Ni moments are equal, as in an antiferromagnet, and it counts as ferrimagnetic only because the cell that was calculated lacks the symmetry that relates their sites in the structure that is given. Spins are opposed in all of the Ni1–Ni1 pairs at 3.83 Å and in none of the Ni2–Ni2 pairs at 3.86 Å. The pairs that O bridges at over 140° are Ni–O–Ni at 3.83 Å (163°) and 3.92 Å (172°), all opposed; and Ni–O–Ni at 3.88 Å (171 to 176°), 1/3 opposed.", "This is the lowest state found from 47 collinear starts. The list's distances and energies, per Ni, are from rougher runs with fewer k-points, on the structure relaxed from parallel spins. With the two compared states relaxed and with the full k-points, this state lies 22 meV per Ni below parallel spins. The list leaves out further states, from −8.7 up.", "In its magnetic order, a distortion shifts atoms by up to 0.03 Å, which is averaged out in the structure that is given. Before that averaging, half of Ni2 has 6 O (4 at 1.91 to 1.92 and 2 at 2.16 to 2.26 Å) and half has 6 O at 1.92 to 2.26 Å; half of Ni1 has 6 O at 1.92 to 2.22 Å and half has 6 O at 1.95 to 2.22 Å."]}}